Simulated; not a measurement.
{"formula": "KAg2Hg2F7", "space_group": "Imm2", "property": "refractive index and optical absorption", "method": {"name": "r²SCAN by independent particles, moved to HSE06's gap, without excitons, local fields, phonons or spin–orbit coupling", "program": "dft", "known_error": "In our tests on 54 crystals with direct gaps over 1.2 eV, it missed the refractive index measured below the gap by 3% on average, while Abbe numbers were about a quarter too high, and absorption near the edge was often only half the measured."}, "notes": ["The onsets share the error of HSE06's gap. In our tests on 80 compounds of Cu or Ag, HSE06 missed the measured gap by 0.35 eV on average, and was usually too narrow.", "The remaining notes are on the crystal's structure and ground state.", "r²SCAN puts Cu's and Ag's filled d levels too high, so such a compound's gap is typically 1 to 2 eV too narrow, and can close.", "With spin–orbit coupling a gap in r²SCAN is usually too narrow, so it needn't be nearer the real one than the gap without."], "caution": "Some of these results are doubtful; see the notes after them.", "values": {"refractive_index_at_long_wavelengths": 1.73, "electronic_permittivity": 2.98, "refractive_index_at_589_nm": 1.81, "refractive_index_at_589_nm_by_polarisation": {"along a": 1.8, "along b": 1.82, "along c": 1.8}, "birefringence_at_long_wavelengths": 0.038, "birefringence_at_589_nm": 0.018, "abbe_number": null, "onset_of_direct_absorption_at_1_per_μm_eV": 2.53, "onset_above_band_gap_eV": 0.41, "onset_of_direct_absorption_at_10_per_μm_eV": 3.93, "direct_absorption_at_589_nm_per_μm": 0, "efficiency_of_an_ideal_solar_cell_0.5_μm_thick_by_direct_absorption_percent": 11.6}, "structure": {"cell": {"a": 3.786, "b": 18.842, "c": 5.695}, "sites": [["K", "2a", 0, 0, 0], ["Ag", "4d", 0, 0.3012, 0.4794], ["Hg", "4d", 0, 0.3859, 0.0364], ["F", "2b", 0, 0.5, 0.1536], ["F", "4d", 0, 0.1261, 0.7587], ["F", "4d", 0, 0.2726, 0.9137], ["F", "4d", 0, 0.4124, 0.6601]], "relaxed_in": "r²SCAN", "starting_structure": "a calculated one from the Alexandria database"}, "ground_state": {"method": "r²SCAN", "program": "dft", "energy_above_hull_meV_per_atom": 62, "magnetic_order": "none"}, "notes_on_the_results": {"notes": ["Every transition is moved up by 1.34 eV, which makes the least direct gap 2.15 eV, as in HSE06. That is also its band gap, to within 0.02 eV.", "The transition across r²SCAN's least direct gap, at Γ, is weak: its Kane energy 2|p|²/m is 0.03 eV, as a mean over polarisations (0.08 along a, 0.00 along b and 0.00 along c). That is summed over the 2 transitions within about 0.03 eV of the lowest. No transition at that point up to 3.0 eV higher has a mean Kane energy of 1 eV.", "Direct absorption that is under 1 per μm, but can still matter in a thick piece, begins at the least direct gap of 2.15 eV.", "Some polarisation reaches 1 per μm at 2.30 eV, and at 2.84 eV all of them do, a spread of 0.54 eV. By axis, it is first reached at 2.30 eV along a, 2.73 eV along b and 2.84 eV along c.", "Up to 9 eV, the mean ε₂, smoothed by 0.1 eV, has peaks of 1.3 at 5.8 eV and 1.2 at 7.6 eV.", "The mean index rises by 0.0700 from 656 to 486 nm, for an Abbe number of 11.5, which doesn't count, since the crystal absorbs at or near those wavelengths.", "Sunlight (AM1.5G) offers 12.0 mA/cm² above the band gap of 2.13 eV, of which a film 500 nm thick on a mirror, with no reflection at its front, absorbs 6.9. With only the radiative loss of a perfect absorber with that gap, a film's efficiency would be 11.6%. That is as uncertain as the absorption near the edge.", "The shift exceeds the gap that it corrects, so the strength of the absorption near the edge is uncertain. If p, d or f levels of Hg form a band edge, spin–orbit coupling mixes them, which can brighten a weak or forbidden transition, though not one that parity forbids, and can shrink the spread between polarisations.", "Spin–orbit coupling, which is left out, narrows the least direct gap by 0.11 eV, and may move the onsets by as much. The absorption at 589 nm could then be much stronger.", "The remaining notes are on the crystal's structure and ground state.", "The crystal's relaxation moved far from the starting structure."]}, "run_times": {"this_property": ["HSE06 single point with band energies (12 atoms, 100 k-points, bands at 4 k-points): 1.8 min on 16 vCPUs (Intel Xeon).", "r²SCAN single point with independent-particle optics (12 atoms, 200 k-points, 100-point k-mesh for the optics, 110 bands, k·p interpolation between the k-points): 1.8 min on 4 vCPUs (Intel Xeon).", "r²SCAN single point with independent-particle optics (12 atoms, 200 k-points, 1 k-point for the optics, 17 empty bands): 60 s on 4 vCPUs (Intel Xeon).", "Together these used 41 vCPU-minutes."]}}